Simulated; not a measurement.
{"formula": "SnTeSe4", "space_group": "C2/m", "property": "Mössbauer parameters", "of": {"nucleus": "119Sn"}, "method": {"name": "r²SCAN+rVV10", "program": "dft", "known_error": "In our tests its isomer shifts missed 27 measured ones by 0.12 mm/s on average, and its splittings were typically a quarter off, and too large for tin(II)."}, "notes": ["The parameters are for atoms at rest. Velocities are for the γ ray of 23.87 keV. The splitting has the sign of eQVzz, for the excited level's tabulated quadrupole moment Q of −132 mb (Stone, IAEA, INDC(NDS)-0833, 2021).", "The isomer shift is against CaSnO₃ or SnO₂, from the density at the nucleus by a straight line that is fitted to the measured shifts of 27 sites. How well it ranks similar crystals hasn't been tested.", "Spin–orbit coupling is left out, which can move the gradients at and beside Sn and Te. In our tests it moved some heavy elements' by next to nothing, and Bi's in Bi₂Se₃ by over half."], "caution": "The crystal's structure or ground state is in some doubt; see the notes after the results.", "values": {"sites": {"Sn": {"isomer_shift_mm_per_s": 1.42, "quadrupole_splitting_mm_per_s": -0.04, "Vzz_1e21_V_per_m2": 0.4, "asymmetry": 0.74, "Vzz_axis": "at 45° to its shortest bond (to Se)"}}}, "structure": {"cell": {"a": 12.688, "b": 3.883, "c": 6.71, "beta": 100.12}, "sites": [["Sn", "2a", 0, 0, 0], ["Te", "2d", 0, 0.5, 0.5], ["Se", "4i", 0.1316, 0, 0.3676], ["Se", "4i", 0.3716, 0, 0.114]], "relaxed_in": "r²SCAN+rVV10", "starting_structure": "a calculated one from the Open Quantum Materials Database"}, "ground_state": {"method": "r²SCAN+rVV10", "program": "dft", "energy_above_hull_meV_per_atom": 15, "magnetic_order": "none"}, "notes_on_the_results": {"notes": ["By Löwdin's projections, Sn's valence shell holds 1.28 s and 2.10 p electrons, of which the p orbital along the axis of Vzz holds 0.70 electrons, and the two across it 0.70 each on average. These counts move charge from anions to cations, so they compare only between sites with like neighbours, and to about 0.03 electron. In our tests an imbalance of under 0.2 electron followed the gradient poorly. In a few test crystals an s electron was worth about +3.6 mm/s of shift, and a p electron −0.4.", "The remaining notes are on the crystal's structure and ground state.", "The crystal's relaxation began in space group P-1 with 6 atoms in the primitive cell, and ended within 0.03 Å of the higher symmetry of space group C2/m.", "In r²SCAN+rVV10, a gap as narrow as this crystal's is often half the real one, or less."]}, "run_times": {"this_property": ["r²SCAN+rVV10 single point with electric field gradients (6 atoms, 264 k-points): 9 s on 16 vCPUs (AMD EPYC).", "r²SCAN+rVV10 single point (6 atoms, 264 k-points): 13 s on 16 vCPUs (AMD EPYC).", "Together these used 5.9 vCPU-minutes."]}}